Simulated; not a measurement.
{"material": "amorphous SiO₂/largely crystalline HfO₂ with an oxide layer of 50% Dy and 50% Gd", "family": "dipole layers between amorphous silica and largely crystalline hafnia", "design": {"dopant": "Dy", "codopant": "Gd", "share": 50}, "added_cations_1e14_per_cm2": {"Dy": 3.63, "Gd": 3.63}, "method": "Learned potentials made this structure. NEP89 quenched the two films, and PET-MAD relaxed them, and then, with every mass set to 25 u, melted the middle of the stack at 5000 K, held it at 3200 K for 4.5 ps, cooled it to 1400 K in 9 ps and then to 100 K, and relaxed it. r²SCAN in VASP at 420 eV (PAW, Γ point, dipole correction) then relaxed it for up to 12 steps, towards 0.12 eV/Å. Atoms tagged 0 stayed where the potentials put them, and those tagged 2 moved as one body. A threshold shift is the vacuum step of a blank, which is the same stack with a layer of HfO₂, less this stack's. The learned potential is poor for open 4f shells, so it melted Y in place of Dy, and only the DFT relaxation tells the two apart. There Dy is trivalent, with its 4f electrons held in the core, so their levels are left out of the gap. The learned potential is poor for open 4f shells, so it melted Y in place of Gd, and only the DFT relaxation tells the two apart. There Gd is trivalent, with its 4f electrons held in the core, so their levels are left out of the gap. Our DFT code has no PAW file of Eu, Gd or Yb with 4f in the core, so VASP calculated these cells. The undoped ones are our DFT code's.", "check_against_measurements": "This method missed its check: for six elements, differences between mean shifts were 0.32 V off, where 0.25 was allowed and predicting no change gives 0.44. That supports a large change's direction, and not its size. The other quantities are unchecked. Measured with Dy alone, in other stacks: about −0.25 V from a 1 nm cap, of which an unknown share reached the interface (Van Elshocht et al., Journal of Vacuum Science and Technology B 27, 209, 2009). Measured with Gd alone, in other stacks: about −0.35 V from a cap of unknown dose, though +0.11 V without the gate's silicon overlayer (Caraveo-Frescas et al., Applied Physics Letters, 2012).", "limits": "There is no silicon channel, gate metal or fixed charge, and the layer was put at the interface by hand. The potentials have no explicit long-range electrostatics. PET-MAD's energies favour large dipoles more than r²SCAN's do, so it probably exaggerates differences between layers. The slab's free faces can set its gap. The melt's height is fixed by an assumed volume for each oxide, which the added thickness mostly repeats.", "note": "This is one small glass. Its step scatters from glass to glass by 0.6 to 1.2 V, depending on the layer, so only the mean of many is a prediction. A state's shares are of its weight inside VASP's PAW spheres, and another division would give other shares.", "caution": "Some of these results are doubtful; see the notes after them.", "zero_of_the_shifts": "The blank only adds HfO₂ to HfO₂, which should shift nothing, yet its vacuum step lies 0.26 ± 0.05 V from that of the stack with no layer, for an unknown cause. So the zero of these shifts is unsure by about that much, and those from the blank were mostly more negative than the measured ones.", "threshold_shift_of_all_cells_V": {"mean": -0.397, "standard_error": 0.07, "cells": 128, "mean_from_the_stack_with_no_layer": -0.133}, "r2SCAN": {"vacuum_step_hafnia_less_silica_eV": -1.196, "slab_gap_eV": 4.021, "highest_filled_state_shares": {"Si": 0.0, "O": 0.91, "Hf": 0.09, "Dy": 0.0, "Gd": 0.0}, "lowest_empty_state_shares": {"Si": 0.0, "O": 0.19, "Hf": 0.79, "Dy": 0.01, "Gd": 0.01}, "threshold_shift_V": -0.656, "largest_force_left_eV_per_angstrom": 0.264, "dopants": {"Dy": {"effective_coordination_number": 5.38, "oxygen_bond_angstrom": 2.288, "share_of_its_oxygens_on_Si": 0.63, "share_of_its_oxygens_on_Hf": 0.53}, "Gd": {"effective_coordination_number": 5.45, "oxygen_bond_angstrom": 2.294, "share_of_its_oxygens_on_Si": 0.53, "share_of_its_oxygens_on_Hf": 0.47}}, "Si_O_Si_bridges": 39, "oxygens_on_one_Si": 18, "O_O_bonds": 0}, "structure_from_the_learned_potentials": {"cell_angstrom": [10.5, 10.5, 29.0], "elements": "Si Si Si O O O O O Si O O O O O O O O O Si O Si O O O Si O O O O O Si O Si O O Si Si O Si Si Si O O O Si O O O Si O O Si O Si Si O O O O O O O O Si O O O Si Si O Si Si Hf O O Hf Hf O Hf O O O O O O Hf O Hf O Hf Hf O O Hf Hf O O O O Hf O O Hf O O O O Hf Hf Hf O Hf O O O O O Hf O O O O O Hf O Hf Hf O Hf O O O Hf O Hf O O O O O Hf O O O Dy Dy Gd O O Gd O O O Gd Gd O O Dy O O O O O Dy", "tags": "10100011001001011011010010101011010110001111011001101101000110010101100012212221222112122222121212221112112111221111212111212122111122222121112111111111111111111111", "positions_angstrom": [[5.997, 8.175, 13.261], [5.356, 6.507, 5.888], [5.547, 1.62, 9.227], [4.18, 5.397, 5.728], [1.628, 4.806, 5.656], [1.114, 8.47, 7.822], [5.009, 2.4, 10.496], [8.84, 3.001, 15.672], [8.049, 5.33, 6.1], [6.78, 2.412, 8.553], [3.881, 9.833, 10.671], [6.089, 2.103, 6.036], [2.906, 4.525, 7.952], [3.315, 1.343, 12.387], [0.042, 10.028, 6.024], [0.023, 4.632, 12.066], [7.396, 7.502, 13.815], [6.75, 5.894, 5.295], [2.906, 5.594, 9.213], [6.064, 9.359, 12.091], [1.043, 8.726, 6.23], [5.565, 8.079, 9.767], [2.514, 9.02, 5.671], [9.442, 9.755, 8.356], [0.548, 1.633, 9.566], [4.476, 9.098, 7.575], [5.111, 6.985, 12.563], [7.927, 3.803, 6.609], [1.902, 9.822, 12.338], [8.487, 1.21, 6.806], [0.255, 4.587, 10.461], [1.896, 0.875, 10.059], [0.017, 8.71, 8.98], [3.309, 5.029, 12.964], [3.513, 2.834, 6.015], [2.769, 0.332, 11.287], [9.265, 1.018, 12.008], [0.571, 7.324, 5.57], [4.574, 1.642, 6.388], [4.758, 7.742, 8.408], [8.019, 2.296, 16.874], [9.802, 1.09, 10.449], [6.173, 0.193, 9.817], [8.602, 0.881, 17.454], [0.358, 5.767, 6.009], [0.76, 3.182, 9.882], [0.836, 8.803, 10.369], [5.62, 6.753, 7.471], [9.351, 6.058, 8.535], [1.462, 5.603, 9.99], [9.324, 4.955, 9.727], [4.083, 9.208, 5.994], [4.007, 5.499, 10.448], [3.852, 6.141, 11.951], [9.804, 0.37, 7.228], [9.559, 7.448, 9.285], [4.896, 7.964, 5.269], [0.142, 5.61, 7.63], [4.504, 1.344, 7.992], [5.548, 8.899, 14.648], [3.68, 6.005, 17.712], [0.369, 1.413, 7.932], [4.37, 0.25, 5.57], [3.716, 5.463, 16.178], [9.456, 5.36, 5.274], [0.391, 7.649, 12.868], [3.315, 7.041, 8.575], [1.395, 8.349, 11.808], [5.455, 9.471, 10.573], [8.207, 6.273, 7.421], [3.06, 4.377, 6.328], [7.349, 2.369, 7.017], [4.246, 5.176, 19.547], [9.744, 5.217, 23.674], [6.247, 8.024, 23.73], [7.998, 0.027, 19.501], [0.997, 9.175, 23.299], [9.746, 10.467, 23.676], [7.994, 3.924, 23.304], [6.474, 2.031, 16.476], [0.996, 7.705, 21.908], [0.994, 5.181, 21.716], [2.744, 5.217, 23.67], [3.928, 1.71, 17.517], [1.059, 0.945, 18.273], [2.746, 1.342, 22.2], [2.6, 6.294, 20.131], [7.997, 9.174, 23.303], [6.242, 2.774, 23.731], [6.244, 1.338, 22.205], [0.995, 3.925, 23.298], [7.993, 2.454, 21.917], [3.297, 3.878, 16.058], [2.746, 6.591, 22.2], [8.172, 3.338, 19.993], [4.504, 10.43, 21.718], [2.976, 9.846, 15.863], [2.746, 8.027, 23.726], [4.501, 5.182, 21.718], [4.496, 3.925, 23.301], [7.435, 8.618, 18.968], [2.854, 1.066, 20.118], [2.051, 2.589, 17.478], [7.996, 7.704, 21.914], [10.087, 5.173, 14.824], [5.095, 8.259, 17.21], [7.994, 5.178, 21.72], [0.918, 5.2, 19.462], [9.44, 7.775, 18.369], [5.288, 3.238, 15.376], [4.498, 7.706, 21.912], [9.743, 1.339, 22.203], [9.948, 6.741, 20.028], [1.094, 1.711, 15.922], [2.65, 3.81, 19.163], [5.664, 6.668, 19.877], [7.994, 10.429, 21.721], [10.429, 0.012, 16.71], [6.245, 5.215, 23.677], [9.251, 1.593, 20.073], [7.894, 1.931, 12.174], [5.452, 3.604, 19.301], [0.994, 10.43, 21.716], [9.628, 4.867, 16.724], [9.748, 8.027, 23.726], [5.235, 8.521, 19.136], [4.499, 9.175, 23.301], [0.993, 2.454, 21.909], [1.458, 10.047, 19.595], [0.527, 3.867, 17.721], [0.36, 9.926, 14.903], [0.754, 8.941, 17.736], [6.247, 6.589, 22.204], [4.496, 2.456, 21.911], [9.744, 6.59, 22.202], [6.246, 10.465, 23.679], [2.747, 10.468, 23.669], [8.276, 6.27, 17.267], [2.743, 2.777, 23.724], [4.513, 1.581, 14.641], [4.66, 1.716, 19.36], [6.412, 3.466, 13.817], [9.746, 2.777, 23.728], [5.306, 5.409, 15.739], [1.356, 5.736, 13.586], [8.961, 3.484, 13.477], [2.085, 0.7, 14.272], [10.298, 1.817, 13.015], [2.622, 7.279, 11.869], [9.324, 8.682, 14.022], [9.801, 9.574, 19.526], [8.858, 8.788, 16.362], [0.37, 6.327, 17.693], [5.622, 1.895, 12.45], [4.945, 10.493, 16.275], [5.628, 10.488, 18.641], [8.991, 10.012, 12.466], [2.607, 8.038, 17.02], [3.148, 8.95, 19.094], [2.681, 6.439, 15.396], [8.138, 3.494, 17.968], [9.86, 4.127, 20.057], [6.623, 1.549, 20.154], [6.792, 7.356, 16.067]]}, "structure_after_r2SCAN": {"cell_angstrom": [10.5, 10.5, 29.0], "elements": "Si Si Si O O O O O Si O O O O O O O O O Si O Si O O O Si O O O O O Si O Si O O Si Si O Si Si Si O O O Si O O O Si O O Si O Si Si O O O O O O O O Si O O O Si Si O Si Si Hf O O Hf Hf O Hf O O O O O O Hf O Hf O Hf Hf O O Hf Hf O O O O Hf O O Hf O O O O Hf Hf Hf O Hf O O O O O Hf O O O O O Hf O Hf Hf O Hf O O O Hf O Hf O O O O O Hf O O O Dy Dy Gd O O Gd O O O Gd Gd O O Dy O O O O O Dy", "tags": "10100011001001011011010010101011010110001111011001101101000110010101100012212221222112122222121212221112112111221111212111212122111122222121112111111111111111111111", "positions_angstrom": [[5.711, 8.461, 13.289], [5.356, 6.507, 5.888], [5.471, 1.768, 9.214], [4.18, 5.397, 5.728], [1.628, 4.806, 5.656], [1.114, 8.47, 7.822], [4.91, 2.708, 10.348], [8.424, 3.56, 15.367], [8.049, 5.33, 6.1], [6.78, 2.412, 8.553], [3.729, 9.651, 10.576], [6.089, 2.103, 6.036], [2.906, 4.525, 7.952], [3.265, 1.303, 12.138], [0.042, 10.028, 6.024], [0.005, 4.712, 12.046], [7.037, 7.825, 13.996], [6.75, 5.894, 5.295], [2.892, 5.598, 9.218], [5.942, 9.522, 12.058], [1.043, 8.726, 6.23], [5.61, 8.157, 9.724], [2.514, 9.02, 5.671], [9.442, 9.755, 8.356], [0.482, 1.636, 9.559], [4.476, 9.098, 7.575], [4.907, 7.225, 12.553], [7.927, 3.803, 6.609], [1.808, 9.813, 12.345], [8.487, 1.21, 6.806], [0.255, 4.59, 10.448], [1.759, 0.751, 9.996], [0.017, 8.71, 8.98], [3.406, 5.087, 13.145], [3.513, 2.834, 6.015], [2.661, 0.196, 11.193], [9.112, 1.127, 11.943], [0.571, 7.324, 5.57], [4.574, 1.642, 6.388], [4.758, 7.742, 8.408], [7.43, 2.998, 16.514], [9.674, 1.159, 10.389], [5.969, 0.383, 9.965], [7.954, 1.564, 17.124], [0.358, 5.767, 6.009], [0.779, 3.162, 9.935], [0.814, 8.756, 10.376], [5.62, 6.753, 7.471], [9.351, 6.058, 8.535], [1.431, 5.606, 9.941], [9.318, 4.934, 9.712], [4.083, 9.208, 5.994], [3.915, 5.559, 10.536], [3.756, 6.216, 12.027], [9.804, 0.37, 7.228], [9.549, 7.449, 9.275], [4.896, 7.964, 5.269], [0.142, 5.61, 7.63], [4.504, 1.344, 7.992], [5.111, 9.316, 14.531], [3.231, 6.675, 17.449], [0.369, 1.413, 7.932], [4.37, 0.25, 5.57], [3.248, 6.103, 15.949], [9.456, 5.36, 5.274], [0.175, 7.724, 12.873], [3.315, 7.041, 8.575], [1.25, 8.348, 11.866], [5.345, 9.522, 10.548], [8.207, 6.273, 7.421], [3.06, 4.377, 6.328], [7.349, 2.369, 7.017], [3.751, 5.895, 19.27], [9.199, 5.969, 23.34], [5.702, 8.776, 23.395], [7.462, 0.767, 19.16], [0.453, 9.927, 22.964], [9.201, 11.219, 23.341], [7.45, 4.676, 22.969], [5.893, 2.908, 16.046], [0.451, 8.457, 21.574], [0.449, 5.933, 21.382], [2.2, 5.969, 23.335], [3.419, 2.457, 17.255], [0.504, 1.654, 17.959], [2.201, 2.094, 21.865], [2.077, 7.005, 19.813], [7.453, 9.926, 22.968], [5.698, 3.526, 23.396], [5.7, 2.09, 21.871], [0.45, 4.677, 22.964], [7.448, 3.206, 21.582], [2.649, 4.597, 15.703], [2.202, 7.343, 21.866], [7.57, 4.078, 19.645], [3.959, 11.182, 21.383], [2.592, 10.549, 15.699], [2.202, 8.779, 23.391], [3.956, 5.934, 21.384], [3.951, 4.677, 22.966], [6.886, 9.366, 18.633], [2.316, 1.813, 19.804], [1.541, 3.235, 17.144], [7.452, 8.456, 21.58], [9.678, 5.761, 14.64], [4.487, 8.998, 17.102], [7.45, 5.93, 21.385], [0.405, 5.911, 19.172], [8.966, 8.498, 18.112], [4.734, 4.019, 14.652], [3.953, 8.458, 21.577], [9.199, 2.091, 21.868], [9.471, 7.471, 19.75], [0.642, 2.347, 15.582], [2.259, 4.47, 18.886], [5.144, 7.43, 19.586], [7.45, 11.181, 21.386], [9.926, 0.626, 16.452], [5.7, 5.967, 23.343], [8.685, 2.35, 19.741], [7.746, 2.04, 12.085], [5.081, 4.404, 19.089], [0.449, 11.182, 21.382], [9.137, 5.504, 16.512], [9.204, 8.779, 23.392], [4.645, 9.336, 19.011], [3.954, 9.927, 22.966], [0.449, 3.206, 21.574], [0.93, 10.791, 19.312], [0.108, 4.579, 17.441], [0.078, 10.307, 14.805], [0.32, 9.636, 17.569], [5.702, 7.341, 21.869], [3.951, 3.208, 21.576], [9.2, 7.342, 21.867], [5.701, 11.217, 23.344], [2.202, 11.22, 23.334], [7.843, 6.97, 17.043], [2.199, 3.529, 23.39], [4.013, 2.234, 14.33], [4.114, 2.55, 19.082], [6.165, 3.867, 13.343], [9.201, 3.529, 23.393], [4.845, 6.009, 15.534], [1.149, 5.853, 13.674], [8.677, 3.755, 13.221], [1.686, 1.182, 14.001], [10.123, 2.02, 12.89], [2.386, 7.164, 11.992], [9.114, 8.805, 14.078], [9.254, 10.333, 19.208], [8.528, 9.534, 16.249], [-0.129, 7.022, 17.416], [5.452, 2.003, 12.27], [4.544, 11.253, 16.085], [5.036, 11.252, 18.409], [8.87, 10.129, 12.438], [2.166, 8.753, 16.786], [2.604, 9.667, 18.93], [2.327, 7.156, 15.118], [7.632, 4.202, 17.601], [9.254, 4.91, 19.646], [6.08, 2.286, 19.838], [6.133, 7.895, 16.133]]}, "notes_on_the_results": {"known_limit": "Where our DFT code holds a lanthanide's 4f shell in the core, it uses pslibrary's PAW files with an added f projector. That projector was set by agreement with VASP, so a repeat in VASP isn't wholly independent. "}, "run_times": ["melt and quench of 2 cells with the learned potential PET-MAD, 64 runs (164 atoms): 2,118 to 5,476 s each on 4 vCPUs (AMD EPYC, Intel Xeon).", "r²SCAN relaxation in VASP, 128 runs (164 atoms): 1,031 to 5,583 s each on 16 vCPUs (AMD EPYC, Intel Xeon).", "HSE06 single point in VASP, 4 runs (164 atoms): 1,487 to 2,239 s each on 16 vCPUs (AMD EPYC)."]}